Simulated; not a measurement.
{"formula": "La2FeNiSi4", "space_group": "Amm2", "property": "electric field gradients and quadrupole couplings", "method": {"name": "r²SCAN", "program": "our DFT code", "known_error": "In our tests on 74 crystals, none a known magnet or with a U, 83 quadrupole couplings lay typically 10% from the measured ones, but small ones can be far off, and in four salts with nearly degenerate d orbitals Fe's Mössbauer splittings were mostly 1.6 to 3 times too large."}, "notes": ["The gradients are for atoms at rest. Vzz is the tensor's principal value of largest size. A coupling is the size of eQVzz/h, for the isotope's tabulated quadrupole moment Q (Stone, IAEA, INDC(NDS)-0833, 2021). A site's number counts its element's sites in the structure's order.", "The gradient at Ni is less sure than the known error says. In our repeats of gradients over 0.3 × 10²¹ V/m² that passed our other checks, our DFT code's and VASP's sizes differed by over a quarter at 17 of 48 sites of Ni and 12 of 44 of Ir, against 4% of all others.", "The gradients are those of the magnetic state, whose order, uneven filling of the orbitals or slight distortion can give a site a gradient or an asymmetry that the structure's symmetry forbids. Where it makes a site's atoms differ, the largest is given. An NQR line leaves out the hyperfine field of that order, which would split it.", "The remaining notes are on the crystal's structure and ground state.", "r²SCAN puts the magnetic metals Cr, Fe and Co too low in energy beside many of their compounds, so one that has been made can seem unstable, most of all where that element is among its competing phases.", "r²SCAN can give a metal moments that are too large, or that the real one lacks, and can choose the wrong order."], "caution": "Some of these results are doubtful; see the notes after them.", "values": {"sites": {"La1": {"Vzz_1e21_V_per_m2": 2.55, "asymmetry": 1.0, "isotope": "139La", "quadrupole_coupling_size_MHz": 12.7, "highest_NQR_line_MHz": 2.43}, "La2": {"Vzz_1e21_V_per_m2": 3.58, "asymmetry": 0.14, "Vzz_axis": "along b", "isotope": "139La", "quadrupole_coupling_size_MHz": 17.8, "highest_NQR_line_MHz": 3.81}, "Fe": {"Vzz_1e21_V_per_m2": 1.53, "asymmetry": 0.91}, "Ni": {"Vzz_1e21_V_per_m2": -0.98, "asymmetry": 0.2, "isotope": "61Ni", "quadrupole_coupling_size_MHz": 3.86, "highest_NQR_line_MHz": 1.94}, "Si1": {"Vzz_1e21_V_per_m2": -3.23, "asymmetry": 0.29}, "Si2": {"Vzz_1e21_V_per_m2": 4.49, "asymmetry": 0.05}, "Si3": {"Vzz_1e21_V_per_m2": 4.22, "asymmetry": 0.58}, "Si4": {"Vzz_1e21_V_per_m2": -3.42, "asymmetry": 0.22}}}, "structure": {"cell": {"a": 4.085, "b": 4.226, "c": 16.977}, "sites": [["La", "2a", 0, 0, 0], ["La", "2b", 0.5, 0, 0.2125], ["Fe", "2a", 0, 0, 0.3558], ["Ni", "2b", 0.5, 0, 0.8564], ["Si", "2a", 0, 0, 0.6434], ["Si", "2a", 0, 0, 0.7926], ["Si", "2b", 0.5, 0, 0.4198], ["Si", "2b", 0.5, 0, 0.5679]], "relaxed_in": "r²SCAN", "starting_structure": "a calculated one from the Open Quantum Materials Database"}, "ground_state": {"method": "r²SCAN", "program": "our DFT code", "energy_above_hull_meV_per_atom": 38, "magnetic_order": "antiferromagnetic"}, "notes_on_the_results": {"notes": ["At Fe, Ni, Si1, Si2, Si3 and Si4, a coarser mesh of k-points may change the gradient by up to a quarter, or by 0.04 × 10²¹ V/m² where it is small.", "Where the asymmetry is near 1, Vzz's sign and axis say little."]}, "run_times": {"this_property": ["Our DFT code, r²SCAN single point with electric field gradients, 2 runs (16 atoms, spin-polarised): 75 s (288 k-points) and 2.6 min (640 k-points) on 16 vCPUs (AMD EPYC)."]}}